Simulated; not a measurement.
{"formula": "CsH", "space_group": "Fm-3m", "property": "the elastic constants, and the bulk, shear and Young's moduli", "method": {"name": "small strains, starting from the crystal as relaxed in BEEF-vdW", "program": "VASP 6.6.1", "run_in": "BEEF-vdW", "as_run": ["VASP strained the relaxed crystal, in BEEF-vdW."], "in_general": "The cell is strained slightly along each independent direction, its atoms are relaxed, and the elastic constants are read from the stresses, in the ground state's own method and magnetic order. The moduli are Hill's means for a dense polycrystal at 0 K. They say how a perfect crystal gives at first, and nothing of when it yields or breaks. Our DFT code, VASP or ABINIT gives the forces and stresses, and our own scripts fit the constants to them. Outside our DFT code they also relax the atoms, and they correct VASP's stress for its cutoff."}, "notes": ["VASP strained the relaxed crystal, in BEEF-vdW."], "values": {"bulk_modulus_in_GPa": 9, "shear_modulus_in_GPa": 7, "Young's_modulus_in_GPa": 16}, "structure": {"cell": {"a": 6.523}, "sites": [["Cs", "4a", 0, 0, 0], ["H", "4b", 0.5, 0.5, 0.5]], "relaxed_in": "BEEF-vdW", "starting_structure": "a measured one from the Crystallography Open Database"}, "notes_on_the_results": {"notes": ["Elastic constants in GPa (atoms relaxed under strains of about 1%): C₁₁ = 19.9, C₁₂ = 2.9, C₄₄ = 5.5.", "A polycrystal, by Hill's mean: bulk modulus 8.6 GPa, shear modulus 6.6 GPa, Young's modulus 15.7 GPa, Poisson's ratio 0.20."]}, "run_times": {"this_calculation": ["The learned potential PET-OMat, finite-difference Hessian to precondition DFT's relaxation, 2 runs (2 atoms): 1 s each on 4 vCPUs (AMD EPYC).", "VASP, BEEF-vdW relaxation in a fixed cell for the elastic constants, 2 runs (2 atoms, 7×7×7 k-mesh, 1 step): 18 to 19 s each on 16 vCPUs.", "Together these used 10 vCPU-minutes."]}}